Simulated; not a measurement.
{"formula": "Ti4Nb5In2", "space_group": "C2/m", "property": "Bader charges", "method": {"name": "r²SCAN, with Bader's analysis of the density", "program": "our DFT code", "known_error": "In our tests on over 100 crystals, our DFT code's and VASP's mean charges of an element differed by 0.01 e in the median, and by about 0.3 e at most, in perchlorates, where our DFT code's match a calculation with all the electrons."}, "notes": ["Sites are numbered by element in the order of the structure's list, and are given only where an element's atoms differ by 0.05 e or more.", "A Bader charge is not an oxidation state: in a salt it's usually smaller, and in an alloy it also counts how the atoms share the space.", "Our own script averages the atoms' charges, and gives any maximum of the density on a bond between two like atoms of a non-metal or metalloid to those atoms.", "Electrons between the atoms, as in an electride, count as an atom's unless the density has a maximum there."], "structure": {"cell": {"a": 10.466, "b": 3.399, "c": 11.684, "beta": 105.54}, "sites": [["Ti", "4i", 0.0968, 0, 0.6214], ["Ti", "4i", 0.2973, 0, 0.9118], ["Nb", "2a", 0, 0, 0], ["Nb", "4i", 0.1769, 0, 0.2761], ["Nb", "4i", 0.3631, 0, 0.5521], ["In", "4i", 0.4364, 0, 0.1844]], "relaxed_in": "r²SCAN", "starting_structure": "a calculated one from the Alexandria database"}, "values": {"mean_charges_e": {"Ti": 0.85, "Nb": -0.31, "In": -0.92}, "charges_of_unlike_sites_e": {"Nb1": -0.4, "Nb2": -0.22, "Nb3": -0.36}, "mean_basin_volumes_Å3": {"Ti": 12.9, "Nb": 20.3, "In": 23.5}}, "ground_state": {"method": "r²SCAN", "program": "our DFT code", "energy_above_hull_meV_per_atom": 71, "magnetic_order": "none"}, "run_times": {"this_property": ["Our DFT code, r²SCAN single point with Bader charges (11 atoms, 480 k-points): 23 s on 16 vCPUs (AMD EPYC)."]}}